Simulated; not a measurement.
{"formula": "Na2HgO2", "space_group": "I4/mmm", "property": "point defect", "of": {"defect": "Li on Hg's site"}, "method": {"name": "HSE06 supercell at one k-point, with the atoms held where r²SCAN left them after a search in PBEsol, and corrected for its size", "program": "VASP 6.6.1, with our DFT code for the band gap and the permittivities, and pydefect 0.10.1 for the correction", "known_error": "Only two deep acceptors' levels were checked, which were 0.06 and 0.13 eV deeper than measured; it binds localised holes less deeply than our study in r²SCAN, by up to 2 eV in the widest gaps."}, "notes": ["Charges from +3 to −1 were calculated, in a supercell of 60 atoms whose images lie 9.8 Å apart. There, at one mean-value k-point, away from Γ, VASP relaxed 15 defect structures with PBEsol, and then, with r²SCAN, the best at each charge that the defect held. A relaxation stops, often at its first step in the second functional, once it is predicted to gain under 4 meV more in the first or 8 meV in the second, and that gain is counted. One that runs out of steps may have up to 50 meV left. The size correction (after Kumagai and Oba) uses a static permittivity of 5.8 to 7.3 by axis.", "The remaining notes are on the crystal's structure and ground state.", "The gap in r²SCAN is typically 20 to 30% too narrow, by our tests."], "caution": "Some of these results are doubtful; see the notes after them.", "values": {"stable_charges": null, "transition_levels": null}, "structure": {"cell": {"a": 3.388, "c": 13.296}, "sites": [["Na", "4e", 0, 0, 0.3229], ["Hg", "2a", 0, 0, 0], ["O", "4e", 0, 0, 0.1487]], "relaxed_in": "r²SCAN", "starting_structure": "a measured one from the Crystallography Open Database"}, "ground_state": {"method": "r²SCAN", "program": "our DFT code", "energy_above_hull_meV_per_atom": 0, "magnetic_order": "none"}, "notes_on_the_results": {"notes": ["VASP then ran HSE06 on five of the defect's structures and on the perfect cell, with the atoms held. Those are the states that were stable in r²SCAN or might become so, and the hybrid hasn't tested any other charge. The valence-band top is the perfect cell's highest level, moved by r²SCAN's step from its k-point to the true top, and the gap of 3.0 eV is HSE06's by our DFT code. These values leave out spin–orbit coupling, which narrows the ground state's gap by 0.09 eV.", "Its levels in HSE06 aren't settled, since not every run finished soundly.", "Counting from the valence-band top, the study from r²SCAN's energies, in the same gap, has (+2/0) unsettled at 0.05 eV; (0/−1) at 1.80 eV. That study's energy at a charge of 0 isn't plain r²SCAN's, whose self-interaction tends to spread a carrier. The trapped hole's energy is taken from its orbital, as calculated in the same structure without that carrier. Not all of that study's levels are settled.", "These further numbers aren't settled. By HSE06's own states, at +2, +1, 0 and −1, (+2/+1) lies 0.04 eV above the valence-band top, (+1/0) lies 0.67 eV above the valence-band top and (0/−1) lies 1.48 eV above the valence-band top.", "The remaining notes are on the crystal's structure and ground state.", "Learned potentials relaxed some other structures of this formula and put them higher, and DFT didn't calculate them, so one may still be lower."]}, "run_times": {"this_property": ["Our DFT code, r²SCAN single point (5 atoms, 147 k-points): 3 s on 4 vCPUs (AMD EPYC).", "Our DFT code, HSE06 single point with band energies, 2 runs (5 atoms, 147 k-points): 14 s (bands at 1 k-point) and 19 s (bands at 2 k-points) on 16 vCPUs (AMD EPYC).", "Our DFT code, r²SCAN single point with band energies (5 atoms, 243 k-points, bands at 4 k-points): 5 s on 4 vCPUs (AMD EPYC).", "Our DFT code, r²SCAN DFPT Γ-point phonons, permittivity and Born charges with their ground state (5 atoms, 243 k-points, further k-points of its own for the field's response): 24 s on 4 vCPUs (AMD EPYC).", "pydefect, finite-size charge corrections, 22 runs: 2 to 4 s each on 4 vCPUs (AMD EPYC), summing to 59 s.", "Its runs, timed or not, include those on the perfect crystal, and the semilocal search for the defect's structures."]}}